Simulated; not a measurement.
{"formula": "Zr2Mn12P7", "space_group": "P-6", "property": "altermagnetism and spin splitting", "method": {"name": "r²SCAN", "program": "dft", "known_error": "Its classing of a given order agreed with a second analysis for all 137 antiferromagnets in our tests, so it is as sure as the calculated order and structure."}, "notes": ["The remaining notes are on the crystal's structure and ground state.", "r²SCAN can give a metal moments that are too large, or that the real one lacks, and can choose the wrong order.", "r²SCAN's large moments on Mn made several metals' volumes over 5% too large in our tests."], "caution": "The crystal's structure or ground state is in some doubt; see the notes after the results.", "structure": {"cell": {"a": 9.447, "c": 3.554}, "sites": [["Zr", "1a", 0, 0, 0], ["Zr", "1d", "1/3", "2/3", 0.5], ["Mn", "3j", 0.0977, 0.3817, 0], ["Mn", "3j", 0.3882, 0.2204, 0], ["Mn", "3k", 0.055, 0.767, 0.5], ["Mn", "3k", 0.5327, 0.1024, 0.5], ["P", "1e", "2/3", "1/3", 0], ["P", "3j", 0.0891, 0.6223, 0], ["P", "3k", 0.2439, 0.0454, 0.5]], "relaxed_in": "r²SCAN", "starting_structure": "a calculated one from the Alexandria database"}, "values": {"is_altermagnet": false, "largest_spin_moment_within_a_sphere_μB": 3.6}, "ground_state": {"method": "r²SCAN", "program": "dft", "energy_above_hull_meV_per_atom": 0, "magnetic_order": "antiferromagnetic"}, "notes_on_the_results": {"notes": ["In the calculated order, spins are parallel out to 2.59 Å, and opposed in 2/3 of the Mn1–Mn2 pairs at 2.65 Å and in all of the Mn2–Mn4 pairs at 2.75 Å. An element's sites are numbered as they come in the structure. The real crystal's pattern can be another.", "It isn't an altermagnet, since a translation takes one spin's atoms to the other's, which makes the two spins' bands the same at every k-point. None of the orders that were searched is one.", "The remaining notes are on the crystal's structure and ground state.", "A non-collinear magnetic order, of which none was calculated, is likely to be lower.", "In its magnetic order, a distortion strains the crystal by up to 0.2% and shifts atoms by up to 0.05 Å, which is averaged out in the structure that is given."]}}